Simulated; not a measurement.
{"property": "core-level binding energies and their shifts (XPS)", "surface": "amorphous InGaZnO₄ with 6.9 OH per nm²", "species": "What this step leaves on the surface.", "step": "Later ligand exchange, on amorphous InGaZnO₄ with 6.9 OH per nm²: first Zr(NEtMe)₄ binds at O–H and loses NEtMe as HNEtMe; and in this step the grafted group loses NEtMe as HNEtMe to another O–H", "equation": "O–H* + O–Zr(NEtMe)₃* → (O)₂Zr(NEtMe)₂* + HNEtMe", "notation": "A star marks what is bound to the surface. The atoms before a grafted atom count the surface's hydrogens that its ligands have taken, and it may be bonded to more. NEtMe is ethylmethylamido.", "molecules": ["Zr(NEtMe)₄, tetrakis(ethylmethylamido)zirconium (TEMAZ)", "HNEtMe, ethylmethylamine"], "structure_from": "r²SCAN+rVV10 in our DFT code relaxed it, after a search with a learned potential. Nothing here shows that the step occurs, and the product may have lower forms.", "series": ["Core levels after a step on several surfaces: first Zr(NEtMe)₄ binds at X–H and loses NEtMe as HNEtMe; and in this step the grafted group loses NEtMe as HNEtMe to another X–H, changing the surface", "Core levels after a step on amorphous InGaZnO₄ with 6.9 OH per nm²: first M(NEtMe)₄ binds at O–H and loses NEtMe as HNEtMe; and in this step the grafted group loses NEtMe as HNEtMe to another O–H, changing the central atom M", "Core levels after a step on amorphous InGaZnO₄ with 6.9 OH per nm²: first ZrL₄ binds at O–H and loses L as HL; and in this step the grafted group loses L as HL to another O–H, changing the ligand L", "Core levels after a step on amorphous InGaZnO₄ with 6.9 OH per nm²: Zr(NEtMe)₄ loses one NEtMe after another, the first as it arrives from the gas, changing the number of ligands already lost"], "slab": "The slab was cut from a glass that the learned potential PET-MAD-S 1.6 quenched from the melt, and that r²SCAN+rVV10 relaxed to zero stress. Its lower part is held, and carries three split water molecules. That potential placed the water, and annealed the slab, and r²SCAN+rVV10 then chose among several forms. Here its cell has 55 O, 12 Zn, 12 In, 12 Ga, 28 H, Zr, 6 C and 2 N in all, on 1.16 nm², which makes 0.86 of the added species per nm². This is one patch of 1.2 nm² of one glass, whose sites differ from each other and from other patches'. The clean face is metastable, as a rearranged form of a slab of 105 atoms lies about 0.4 eV lower in r²SCAN+rVV10.", "definition": "A binding energy is the energy that takes one electron out of that atom's core shell, with the other electrons relaxed and the nuclei held, as in the main line of an X-ray photoelectron spectrum (XPS). It counts from the clean face's vacuum level, with the substrate's own lines held where they are on the clean face, as spectra are aligned in practice. A measured spectrum counts from the sample's Fermi level, and so lies several eV lower, so it's the distances between the lines here, the substrate's included, that compare with one. A shift is this line less the other, so that a positive one is a higher binding energy. Its initial-state part is the change in the depth of the shell's Kohn–Sham level without a hole, and its final-state part is the rest, which is negative where the hole is better screened. Satellites, multiplets and vibrations are left out.", "method": "Plane-wave PAW DFT in VASP 6.6.1, in r²SCAN, HSE06 and PBEsol, all on that one structure, with a cutoff of 450 eV, real-space projectors, Gaussian smearing of 0.05 eV, the Γ point, and the Coulomb kernel cut off across the vacuum. The PAW files are O, Zn, In_d, Ga_d, H, Zr_sv, C and N_GW. Each energy is the difference of two self-consistent total energies, with and without the hole (ΔSCF). The hole is spherical and has no spin, and the rest of the core is frozen. The runs have no spin. The electron leaves the slab. Our own classical correction turns the thin slab, with a hole in every cell, into a thick solid with one hole. It treats the hole as a charge in a layered dielectric (after Komsa and Pasquarello, Phys. Rev. Lett. 110, 095505, 2013), whose permittivity is the slab's own answer to a field in r²SCAN. With a hole the bands' fillings are held, with few or no empty bands, so VASP's warnings of too few bands and of their order are expected. The energy is minimised until a step gains under 3 meV, or for at most 16 steps (twice, if those still gain over 30), in PBEsol from the ground state's orbitals, and then in each other functional from the last one's. That aims at the state which grows out of the ground state, though where the hole pulls an empty level down, electrons can drift into it. Charges are Bader's, from critic2, and count the hole's own. They're only a rough guide to a shift, since a hole makes its atom's basin swell, and the border between two atoms of one element moves easily. So a species' gain of Bader electrons overstates what the hole draws from the slab, most of all where its atom is bonded to the surface. A bond here is a distance within about 0.4 Å of the sum of two covalent radii.", "scale": "The calculation gives only differences, so each functional is made to match one measured line of each element, which no shift depends on: Zr 3d5/2 at 178.8 eV from the Fermi level in zirconium (as given by the X-Ray Data Booklet), with HSE06 made to match r²SCAN on ZrCl4 gas instead; N 1s at 405.52 eV in NH3 gas (as given by Jana and Herbert, 2023); C 1s at 290.84 eV in CH4 gas (as given by Wang and Chong, 2025); O 1s at 539.9 eV in H2O gas (as given by Ozaki et al., 2016); Ga 2p3/2 at 1116.4 eV from the Fermi level in gallium (as given by the X-Ray Data Booklet), with HSE06 made to match r²SCAN on GaMe3 gas instead; In 3d5/2 at 443.9 eV from the Fermi level in indium (as given by the X-Ray Data Booklet), with HSE06 made to match r²SCAN on InMe3 gas instead; Zn 2p3/2 at 1021.8 eV from the Fermi level in zinc (as given by the X-Ray Data Booklet), with HSE06 made to match r²SCAN on ZnMe2 gas instead. ", "known_errors": "Our lab check was on OH, water and small molecules on oxides, half of them on TiO₂. r²SCAN missed 14 measured shifts between two lines of one element in one sample by 0.30 eV on average, or 11% of their mean size (HSE06 by 0.31 eV and PBEsol by 0.29 eV), and by 1.1 at most, and had the right sign in 14 of the 14 of 0.2 eV or more. It missed 4 distances between lines of unlike elements by 0.34 eV on average, or 0.16% (HSE06 by 0.26 eV and PBEsol by 0.53 eV), and by 0.5 at most. That met our own marks. It had no case like this one, with such a species on this sort of substrate, so these values' errors may be larger. A transition metal's own line in a compound is less sure: r²SCAN missed 6 measured shifts of Ti, Cr, Fe and Co between gases by 0.45 eV on average, or 18% (HSE06 by 0.30 eV). The scale of Zr, Ga, In and Zn is set in a metallic crystal, and carries over to other materials less well. On such scales r²SCAN's binding energies of gases were off from measurements by -0.1 to +0.1 eV for Sn, -1.2 to -0.3 eV for Ti, -1.1 to -0.3 eV for Cr, +0.3 to +0.4 eV for Fe and +0.2 to +0.9 eV for Co (at most 0.3%), and no other element was tested. A distance between such a line and another element's has that error too, and shifts between like compounds should be surer. On the molecules by which we chose the PAW files, r²SCAN's shifts differed on average from those of all-electron PySCF, whose whole core relaxes, by 0.05 eV for Zr (2%; 4 molecules; 0.05 eV in the final-state part alone), 0.04 eV for N (1%; 8 molecules; 0.02 eV in the final-state part alone), 0.05 eV for C (1%; 10 molecules; 0.03 eV in the final-state part alone), 0.03 eV for O (2%; 8 molecules; 0.05 eV in the final-state part alone), 0.04 eV for Ga (2%; 4 molecules; 0.29 eV in the final-state part alone), 0.04 eV for In (2%; 3 molecules; 0.08 eV in the final-state part alone) and 0.14 eV for Zn (6%; 3 molecules; 0.29 eV in the final-state part alone). In tests on a few insulators and semiconductors, a line moved by 0.03 eV on average and 0.16 at most with the holes twice as far apart, at the same coverage (21 holes, in PBEsol); by 0.03 eV on average and 0.10 at most with a thicker slab (9 holes, in PBEsol); by 0.01 eV on average and 0.08 at most with a finer k-mesh (15 holes, in PBEsol); by 0.03 eV on average and 0.13 at most with a cutoff of 600 eV and exact projectors (9 holes, in r²SCAN). Between our thin slabs of one compound, the distance of the substrate's own lines from each other varies by up to about 0.4 eV (0.7 in SrTiO₃). No shift of a surface species from a free molecule was checked against measurements, and such a one also has the error of the face's vacuum level. The lines are for this coverage, and include the field of the species in the other cells. In three PBEsol tests outside metals, a quarter of the coverage moved a line by 0.14 to 0.37 eV, or 14 to 27% of the species' change to the vacuum level. A line also depends on its structure: bonds 0.02 Å shorter moved one molecule's Hf 4f by 0.22 eV.", "doubts_on_the_structure": ["Each line's atom is described by its bonds in the structure that was used."], "substrate": {"about": "Its own lines are of a hole on one atom near the clean slab's middle, which is only 5 Å under its outermost atoms, moved by their initial-state shifts to the mean of that element's atoms there.", "binding_energy_eV": {"In 3d5/2": {"r²SCAN": 448.97, "HSE06": 449.05, "PBEsol": 448.82}, "Ga 2p3/2": {"r²SCAN": 1121.72, "HSE06": 1121.84, "PBEsol": 1121.49}, "Zn 2p3/2": {"r²SCAN": 1025.85, "HSE06": 1025.97, "PBEsol": 1025.75}, "O 1s": {"r²SCAN": 534.55, "HSE06": 534.54, "PBEsol": 534.64}}, "standard_deviation_of_those_atoms'_levels_in_r²SCAN_eV": {"In": 0.35, "Ga": 0.36, "Zn": 0.21, "O": 0.43}, "electronic_permittivity_in_the_slab's_middle_in_r²SCAN": 4.0, "change_of_the_vacuum_level_from_the_clean_face's_in_r²SCAN_eV": -0.23}, "lines": [{"line": "Zr 3d5/2", "atom": "Zr1", "which_is": "Zr in C6H16N2Zr, bonded to 2 N, and to 2 O of the surface", "atoms_like_it_with_itself": 1, "bond_lengths_ang": {"N": [2.06, 2.09], "surface O": [1.95, 1.95]}, "height_over_the_clean_face's_outermost_heavy_atom_ang": 0.9, "binding_energy_eV": {"r²SCAN": 185.22, "HSE06": 185.26, "PBEsol": 184.89}, "shifts": [{"from": "free Zr(NEtMe)4's Zr bonded to 4 N", "eV": {"r²SCAN": 0.07, "HSE06": 0.11, "PBEsol": 0.02}, "initial-state_part_in_r²SCAN_eV": 0.53, "final-state_part_in_r²SCAN_eV": -0.46}], "in_r²SCAN": {"bader_charge_without_and_with_the_hole_e": [2.44, 2.41], "species'_gain_of_bader_electrons_with_the_hole": 0.43, "correction_for_the_hole's_images_already_included_eV": 3.11}}, {"line": "N 1s", "atom": "N2", "which_is": "N in C6H16N2Zr, bonded to 2 C and Zr", "atoms_like_it_with_itself": 2, "bond_lengths_ang": {"C": [1.45, 1.45], "Zr": [2.09]}, "height_over_the_clean_face's_outermost_heavy_atom_ang": 1.0, "binding_energy_eV": {"r²SCAN": 402.2, "HSE06": 402.28, "PBEsol": 402.33}, "shifts": [{"from": "free Zr(NEtMe)4's N bonded to 2 C and Zr", "eV": {"r²SCAN": -0.44, "HSE06": -0.39, "PBEsol": -0.51}, "initial-state_part_in_r²SCAN_eV": 0.28, "final-state_part_in_r²SCAN_eV": -0.72}], "in_r²SCAN": {"bader_charge_without_and_with_the_hole_e": [-1.35, -1.22], "species'_gain_of_bader_electrons_with_the_hole": 0.18, "range_of_the_like_atoms'_initial-state_shifts_from_this_one_eV": [0.0, 0.05], "correction_for_the_hole's_images_already_included_eV": 3.1}}, {"line": "C 1s", "atom": "C3", "which_is": "C in C6H16N2Zr, bonded to 3 H and N", "atoms_like_it_with_itself": 2, "bond_lengths_ang": {"H": [1.1, 1.1, 1.11], "N": [1.45]}, "height_over_the_clean_face's_outermost_heavy_atom_ang": 0.2, "binding_energy_eV": {"r²SCAN": 290.18, "HSE06": 290.26, "PBEsol": 290.08}, "shifts": [{"from": "free Zr(NEtMe)4's C bonded to 3 H and N (the mean of 4 such atoms, at 290.77 eV in r²SCAN, which lie from 290.72 to 290.89)", "eV": {"r²SCAN": -0.59, "HSE06": -0.54, "PBEsol": -0.67}, "initial-state_part_in_r²SCAN_eV": 0.33, "final-state_part_in_r²SCAN_eV": -0.92}], "in_r²SCAN": {"bader_charge_without_and_with_the_hole_e": [0.36, -0.78], "species'_gain_of_bader_electrons_with_the_hole": 0.11, "correction_for_the_hole's_images_already_included_eV": 3.02}}, {"line": "C 1s", "atom": "C4", "which_is": "C in C6H16N2Zr, bonded to 2 H, N and C", "atoms_like_it_with_itself": 2, "bond_lengths_ang": {"H": [1.1, 1.1], "N": [1.45], "C": [1.53]}, "height_over_the_clean_face's_outermost_heavy_atom_ang": 2.1, "binding_energy_eV": {"r²SCAN": 290.26, "HSE06": 290.34, "PBEsol": 290.22}, "shifts": [{"from": "free Zr(NEtMe)4's C bonded to 2 H, N and C", "eV": {"r²SCAN": -0.52, "HSE06": -0.48, "PBEsol": -0.57}, "initial-state_part_in_r²SCAN_eV": 0.23, "final-state_part_in_r²SCAN_eV": -0.75}], "in_r²SCAN": {"bader_charge_without_and_with_the_hole_e": [0.53, -0.69], "species'_gain_of_bader_electrons_with_the_hole": 0.14, "range_of_the_like_atoms'_initial-state_shifts_from_this_one_eV": [0.0, 0.07], "correction_for_the_hole's_images_already_included_eV": 3.21}}, {"line": "C 1s", "atom": "C5", "which_is": "C in C6H16N2Zr, bonded to 3 H and C", "atoms_like_it_with_itself": 2, "bond_lengths_ang": {"H": [1.09, 1.09, 1.09], "C": [1.53]}, "height_over_the_clean_face's_outermost_heavy_atom_ang": 1.5, "binding_energy_eV": {"r²SCAN": 289.15, "HSE06": 289.22, "PBEsol": 289.12}, "shifts": [{"from": "free Zr(NEtMe)4's C bonded to 3 H and C", "eV": {"r²SCAN": -0.93, "HSE06": -0.88, "PBEsol": -0.97}, "initial-state_part_in_r²SCAN_eV": 0.01, "final-state_part_in_r²SCAN_eV": -0.94}], "in_r²SCAN": {"bader_charge_without_and_with_the_hole_e": [0.01, -1.08], "species'_gain_of_bader_electrons_with_the_hole": 0.1, "range_of_the_like_atoms'_initial-state_shifts_from_this_one_eV": [0.0, 0.25], "correction_for_the_hole's_images_already_included_eV": 3.15}}, {"line": "O 1s", "atom": "O6", "which_is": "surface O bonded to Ga, and to Zr of the species", "atoms_like_it_with_itself": 1, "bond_lengths_ang": {"Ga": [1.79], "species Zr": [1.95]}, "height_over_the_clean_face's_outermost_heavy_atom_ang": -0.4, "binding_energy_eV": {"r²SCAN": 534.51, "HSE06": 534.52, "PBEsol": 534.58}, "shifts": [{"from": "the substrate's own line", "eV": {"r²SCAN": -0.04, "HSE06": -0.01, "PBEsol": -0.07}, "initial-state_part_in_r²SCAN_eV": -0.39, "final-state_part_in_r²SCAN_eV": 0.35}], "in_r²SCAN": {"bader_charge_without_and_with_the_hole_e": [-1.27, -0.76], "correction_for_the_hole's_images_already_included_eV": 2.97}}, {"line": "O 1s", "atom": "O7", "which_is": "surface O bonded to Ga, and to Zr of the species", "atoms_like_it_with_itself": 1, "bond_lengths_ang": {"Ga": [1.79], "species Zr": [1.95]}, "height_over_the_clean_face's_outermost_heavy_atom_ang": 0.1, "binding_energy_eV": {"r²SCAN": 535.04, "HSE06": 535.06, "PBEsol": 535.11}, "shifts": [{"from": "the substrate's own line", "eV": {"r²SCAN": 0.49, "HSE06": 0.52, "PBEsol": 0.46}, "initial-state_part_in_r²SCAN_eV": 0.02, "final-state_part_in_r²SCAN_eV": 0.47}], "in_r²SCAN": {"bader_charge_without_and_with_the_hole_e": [-1.26, -0.75], "correction_for_the_hole's_images_already_included_eV": 3.01}}], "agreement_of_the_functionals": {"shifts_whose_sign_they_agree_on": 5, "shifts_whose_sign_they_disagree_on": 0, "other_shifts_within_0.1_eV_of_zero_in_one_or_more": 2, "their_mean_span": "0.09 eV, or 20% of the shifts' mean size"}, "clean_face's_top_atoms'_binding_energies_in_r²SCAN_eV": ["O bonded to H, Ga and In, 2.7 Å deep: 535.99", "O bonded to H, Ga and In, 0.3 Å deep: 537.20", "O bonded to H and Ga, 0.0 Å deep: 536.09", "O bonded to H and Ga, 0.4 Å deep: 536.46", "O bonded to H and 2 Zn, 1.8 Å deep: 536.45", "O bonded to H, In and Zn, 0.5 Å deep: 535.83"], "structure": {"about": "In Å, with z along the outward normal. The atoms with lines are numbered, and the rest of the species and the slab's nearest atoms follow.", "cell_ang": [[10.829, 0.0, 0.0], [0.318, 10.751, 0.0], [0.0, 0.0, 26.0]], "atoms": ["Zr1 0.00 0.00 0.00", "N2 -2.01 -0.52 0.17", "C3 -2.48 -1.61 -0.66", "C4 -2.97 -0.14 1.20", "C5 -4.22 0.56 0.68", "O6 0.13 1.45 -1.30", "O7 1.04 -1.47 -0.75", "H -3.95 1.48 0.14", "H -4.80 -0.08 0.01", "H -4.88 0.84 1.51", "H -3.27 -1.03 1.77", "H -2.46 0.52 1.91", "H -1.73 -1.86 -1.42", "H -2.68 -2.52 -0.05", "H -3.42 -1.39 -1.19", "C 2.77 -0.61 2.11", "C 1.95 0.58 2.56", "N 0.79 0.80 1.72", "C 0.08 2.01 2.06", "H 3.62 -0.77 2.79", "H 3.17 -0.48 1.10", "H 2.16 -1.52 2.12", "H 1.64 0.45 3.61", "H 2.59 1.48 2.55", "H -0.75 2.19 1.36", "H 0.72 2.90 2.00", "H -0.36 1.97 3.07", "Ga 2.38 -1.39 -1.93", "Ga 0.98 1.42 -2.88", "H -2.41 -3.91 -1.50", "H 6.57 -0.50 -3.15", "H 8.05 0.86 -1.78", "H 5.64 3.38 -0.84", "O 4.20 -1.12 -1.46", "O 6.41 3.62 -1.37", "O 7.64 0.87 -2.66", "O 6.04 -1.21 -3.58", "O 5.65 -3.53 -1.20", "Zn 4.18 0.62 -2.18", "O -2.51 -4.65 -2.12", "O -0.09 0.71 -4.21", "H 3.04 2.14 -0.43", "O 2.30 0.10 -3.04", "Ga 4.93 -2.45 -2.65", "O 1.74 2.98 -3.44", "H 5.14 -3.50 -0.38", "O 3.00 -2.88 -2.83", "O 3.77 2.21 -1.04", "Zn 6.64 2.49 -3.20", "Ga -1.38 -4.57 -3.62", "O -1.83 -3.19 -4.71"]}, "run_times": ["the ground state of a slab in VASP, in PBEsol and then r²SCAN and then HSE06, with its answer to a field (128 atoms): 2,324 s on 16 vCPUs (Intel Xeon).", "a core hole of a slab in VASP, in PBEsol and then r²SCAN and then HSE06, 7 runs (128 atoms): 1,027 to 1,731 s each on 16 vCPUs (AMD EPYC, Intel Xeon)."]}